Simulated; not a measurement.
{"property": "binding energies and charge levels of a defect pair", "host": "rock-salt MgO", "formula": "MgO", "space_group": "Fm-3m", "defect": "a vacancy of Mg next to a vacancy of Mg", "symbol": "v_Mg–v_Mg", "method": "The defects' values and the gaps are calculated by DFT, and not measured. The main ones are the hybrid HSE06's, with PBE0's and r²SCAN's beside them where those were obtained. The program is the DFT code (and for some runs version 0.2.0), a plane-wave PAW code, at 420 eV, with one mean-value k-point in each supercell. In every functional the cell is held at r²SCAN's lattice, and the host's sites and the distances between them are r²SCAN's. At each charge r²SCAN relaxed many starts in the small cell (sites, bonds made or broken, spins and random moves), and the best of those in the main cell. HSE06 then relaxed the best few at the charges that might be stable, with further starts where a carrier might settle on one atom. PBE0, whose gap is wider, relaxed HSE06's lowest states again. Charged cells have Kumagai and Oba's correction (Phys. Rev. B 89, 195205), by our own code, with the static permittivity. Band edges are the perfect crystal's in the same functional, a hybrid's from a coarse mesh plus r²SCAN's change to a fine one, and they aren't shifted to the measured gap. As a check of the size, r²SCAN's lowest structures were relaxed again in the large cell. There is no spin–orbit coupling, dispersion term or vibrational energy. Each run's spin is collinear and fixed. Open shells with no net spin were tried only on dangling bonds in a covalent crystal, or where some moments had turned over by themselves. Holes on separate anions were mostly tried only with parallel spins, so their net spin is undecided.", "known_error": "Against 60 measured levels of pairs, most of them in Si and none a deep one in an oxide, this method's HSE06 missed by 0.09 eV on average and by at most 0.42, so close levels or spins may be in the wrong order, and 14 of the 60 came out metastable or at or beyond a band's edge. Against 18 measured binding energies HSE06 missed by 0.21 eV on average and by at most 0.74, nearly always binding too strongly. Other functionals' values weren't checked against measurements. Levels in wide-gap oxides and nitrides are probably less sure, since they move with the share of exact exchange. The large cell moved about 95% of r²SCAN's levels and bindings by 0.09 eV or less, though it tends to move a layered host's further. Searching 61 defects again, with three times the random moves, found a lower state in HSE06 for 5 of them, by 0.2 to 0.5 eV, and at 7 of 183 stable charges.", "definitions": "The two parts are nearest neighbours of their kinds of site, and an interstitial lies beside its partner or on an atom beside it. A binding energy is the separate parts' energy less the pair's, so it's positive where they attract. At a fixed charge the parts share it in the cheapest way that their counted states allow, which may leave a hole (h⁺) or an electron (e⁻) to the crystal. At a given Fermi level each has its own stable charge, and electrons come and go at that level. A neutral defect is the lowest of its neutral state and its charged ones with their carriers given to the crystal, at the band's edge or self-trapped. Each charge has the lowest sites, shape and spin that were found for it, so a level may join states on unlike sites. Levels are thermodynamic. Stable charges, structures and unlabelled values are HSE06's. A level at or just beyond an edge is of a localised state, and may lie inside the real gap, above all where HSE06's is too narrow. Another functional's values are for the same charges, from its own valence band, and may lie outside its own gap. They're left out where no such state was obtained in it, or its lowest isn't counted. A state isn't counted if a carrier has over 30% of its weight spread on the far half of the atoms, so shallow, hydrogen-like levels are missing, and such a donor or acceptor shows as charged across the gap. Nor is one in which the host breaks down at an extreme charge, by joining its anions with more holes than the parts bring or by further atoms leaving their sites, though most that have a milder charge's shape do count, as do most pairs with v_O at +2. Such states weren't searched in full. A state's energy is its cell's less the perfect cell's, with its electrons exchanged at the valence band's top and no reservoir for its atoms. Its nearest atoms are in Å from its middle. An atom's moment is the spin in its share of the cell, which can be a neighbour's dangling bond's. A small v is a vacancy.", "notes_with_values_in_HSE06_unless_they_name_another_method": ["Some of these results are doubtful; see the notes after them."], "band_gap_eV": {"HSE06": 6.54, "PBE0": 7.28, "r2SCAN": 5.68}, "binding_energies": {"at_fixed_charge": [{"reaction": "v_Mg(0) + v_Mg(+1) → v_Mg–v_Mg(+1)", "binding_eV": {"HSE06": 1.27, "r2SCAN": 0.24}}, {"reaction": "v_Mg(0) + v_Mg(0) → v_Mg–v_Mg(0)", "binding_eV": {"HSE06": 1.21, "PBE0": 1.21, "r2SCAN": 0.22, "r2SCAN_in_the_large_cell": 0.22}}, {"reaction": "v_Mg(-1) + v_Mg(-1) → v_Mg–v_Mg(-2)", "binding_eV": {"HSE06": 0.57, "PBE0": 0.58, "r2SCAN": 0.0, "r2SCAN_in_the_large_cell": 0.03}}, {"reaction": "v_Mg(-2) + v_Mg(-1) → v_Mg–v_Mg(-3)", "binding_eV": {"HSE06": -0.4, "PBE0": -0.4, "r2SCAN": -0.62, "r2SCAN_in_the_large_cell": -0.58}}, {"reaction": "v_Mg(-2) + v_Mg(-2) → v_Mg–v_Mg(-4)", "binding_eV": {"HSE06": -1.79, "PBE0": -1.79, "r2SCAN": -1.83, "r2SCAN_in_the_large_cell": -1.78}}], "by_fermi_level_in_HSE06": [{"fermi_level": "the valence band's top", "reaction": "v_Mg(+2) + v_Mg(+2) + 3 e⁻ → v_Mg–v_Mg(+1)", "binding_eV": {"HSE06": 0.86}}, {"fermi_level": "mid-gap", "reaction": "v_Mg(-2) + v_Mg(-2) → v_Mg–v_Mg(-4)", "binding_eV": {"HSE06": -1.79}}, {"fermi_level": "the conduction band's bottom", "reaction": "v_Mg(-2) + v_Mg(-2) → v_Mg–v_Mg(-4)", "binding_eV": {"HSE06": -1.79}}], "between_neutral_defects_in_HSE06": {"binding_eV": {"HSE06": 1.21}, "with_their_carriers_in_the_crystal": []}, "further_apart_in_r2SCAN": {"charge": -4, "about": "Some pairings beyond nearest neighbours, on the nearest pair's kinds of site, each relaxed once at its spin, with no search. A negative energy means that it's bound more strongly.", "pairings": [{"sites_apart_Å": 4.21, "energy_above_the_nearest_pair_eV": {"r2SCAN": -0.14}}]}}, "stable_charges_in_HSE06": [1, 0, -2, -3, -4], "charge_transition_levels": [{"transition": "(+1/0)", "above_valence_band_eV": {"HSE06": 0.4, "r2SCAN": -0.06}, "below_conduction_band_in_HSE06_eV": 6.14}, {"transition": "(0/-2)", "above_valence_band_eV": {"HSE06": 1.07, "PBE0": 1.44, "r2SCAN": 0.39, "r2SCAN_in_the_large_cell": 0.37}, "below_conduction_band_in_HSE06_eV": 5.47}, {"transition": "(-2/-3)", "above_valence_band_eV": {"HSE06": 2.03, "PBE0": 2.42, "r2SCAN": 1.28, "r2SCAN_in_the_large_cell": 1.25}, "below_conduction_band_in_HSE06_eV": 4.51}, {"transition": "(-3/-4)", "above_valence_band_eV": {"HSE06": 2.45, "PBE0": 2.82, "r2SCAN": 1.88, "r2SCAN_in_the_large_cell": 1.85}, "below_conduction_band_in_HSE06_eV": 4.1}], "levels_of_metastable_charges_between": [{"transition": "(0/-1)", "above_valence_band_eV": {"HSE06": 1.21, "r2SCAN": 0.23}, "below_conduction_band_in_HSE06_eV": 5.33}, {"transition": "(-1/-2)", "above_valence_band_eV": {"HSE06": 0.93, "r2SCAN": 0.56}, "below_conduction_band_in_HSE06_eV": 5.61}], "parts_alone": {"v_Mg": {"stable_charges_in_HSE06": [2, 1, 0, -1, -2], "charge_transition_levels": [{"transition": "(+2/+1)", "above_valence_band_eV": {"HSE06": 0.03, "PBE0": 0.4, "r2SCAN": -0.37, "r2SCAN_in_the_large_cell": -0.3}, "below_conduction_band_in_HSE06_eV": 6.51}, {"transition": "(+1/0)", "above_valence_band_eV": {"HSE06": 0.34, "PBE0": 0.7, "r2SCAN": -0.09, "r2SCAN_in_the_large_cell": -0.07}, "below_conduction_band_in_HSE06_eV": 6.2}, {"transition": "(0/-1)", "above_valence_band_eV": {"HSE06": 0.75, "PBE0": 1.13, "r2SCAN": 0.28, "r2SCAN_in_the_large_cell": 0.27}, "below_conduction_band_in_HSE06_eV": 5.79}, {"transition": "(-1/-2)", "above_valence_band_eV": {"HSE06": 1.06, "PBE0": 1.43, "r2SCAN": 0.66, "r2SCAN_in_the_large_cell": 0.65}, "below_conduction_band_in_HSE06_eV": 5.48}]}}, "states": [{"method": "HSE06", "charge": 2, "stable_for_fermi_levels_eV": null, "net_spin_μB": 6, "structure": "A 6-fold site of Mg is empty. A 6-fold site of Mg is empty. The two empty sites are 2.97 Å apart. Its largest moments, in μB, are 0.84 on O, 0.84 on O, 0.77 on O, 0.76 on O, 0.76 on O and 0.76 on O.", "energy_eV": {"HSE06": 3866.713}, "of_which_Kumagai_Oba_correction_eV": 0.11}, {"method": "HSE06", "charge": 1, "stable_for_fermi_levels_eV": [0.0, 0.4], "net_spin_μB": 3, "structure": "One O lies 0.99 Å from a 6-fold site of Mg, with 1 O at 1.37 Å and 1 Mg at 2.14 Å. A 6-fold site of O is empty, 1.59 Å from the O. A 6-fold site of Mg is empty, 3.16 Å from the O. The two empty sites are 2.10 Å apart. Its largest moments, in μB, are 0.84 on O, 0.79 on O, 0.63 on O, 0.16 on O, 0.10 on O and 0.10 on O.", "energy_eV": {"HSE06": 3866.132}, "of_which_Kumagai_Oba_correction_eV": -0.072, "nearest_atoms": ["O -0.95 -1.18 0.00", "O -1.57 -2.40 0.00", "O 0.49 3.75 0.00", "Mg 0.56 -2.70 0.00", "O 0.45 1.62 -2.21", "O 0.45 1.62 2.21", "O 2.70 1.62 0.01", "O -1.75 1.80 0.00", "Mg 0.41 -0.41 -2.26", "Mg 0.41 -0.41 2.26", "Mg 2.76 -0.39 0.01", "O -1.61 -0.46 2.27", "O -1.61 -0.46 -2.27", "Mg -1.63 -2.51 2.22", "Mg -1.63 -2.51 -2.22", "O 0.46 -2.52 -2.06", "O 0.46 -2.53 2.07", "Mg 2.50 1.64 -2.03", "O 2.50 -0.46 -2.04", "Mg 2.51 1.64 2.04", "O 2.51 -0.46 2.05", "O 2.55 -2.50 0.01"], "next_state_found": {"method": "HSE06", "higher_by_eV": {"HSE06": 0.62}, "net_spin_μB": 5, "structure": "A 6-fold site of Mg is empty. A 6-fold site of Mg is empty. The two empty sites are 2.97 Å apart. Its largest moments, in μB, are 0.84 on O, 0.84 on O, 0.78 on O, 0.76 on O, 0.76 on O and 0.13 on O."}}, {"method": "HSE06", "charge": 0, "stable_for_fermi_levels_eV": [0.4, 1.07], "net_spin_μB": 2, "structure": "One O lies between the sites, with 1 O at 1.37 Å and 1 Mg at 2.14 Å. A 6-fold site of O is empty, 1.59 Å from the O. A 6-fold site of Mg is empty, 3.16 Å from the O. The two empty sites are 2.10 Å apart. Its largest moments, in μB, are 0.83 on O, 0.63 on O, 0.15 on O, 0.11 on O and 0.10 on O.", "energy_eV": {"HSE06": 3866.531}, "of_which_Kumagai_Oba_correction_eV": 0, "nearest_atoms": ["O -0.94 -1.18 0.01", "O -1.57 -2.40 0.00", "Mg 0.56 -2.71 0.00", "O 0.44 1.60 -2.22", "O 0.45 1.60 2.22", "O 2.70 1.61 0.01", "O 0.48 3.89 0.00", "O -1.79 1.80 0.00", "Mg 0.41 -0.41 -2.27", "Mg 0.41 -0.41 2.26", "Mg 2.76 -0.39 0.00", "O -1.61 -0.46 2.26", "O -1.61 -0.46 -2.27", "Mg -1.63 -2.51 2.22", "Mg -1.64 -2.51 -2.22", "O 0.46 -2.53 2.06", "O 0.46 -2.52 -2.06", "Mg 2.49 1.64 -2.03", "Mg 0.46 3.67 -2.03", "Mg 2.49 1.64 2.04", "O 2.50 -0.46 -2.04", "Mg 2.51 3.68 0.01", "Mg 0.46 3.68 2.04", "O 2.51 -0.46 2.05", "O 2.54 -2.50 0.01", "Mg -1.59 1.60 2.09"], "next_state_found": {"method": "HSE06", "higher_by_eV": {"HSE06": 0.52}, "net_spin_μB": 4, "structure": "A 6-fold site of Mg is empty. A 6-fold site of Mg is empty. The two empty sites are 2.97 Å apart. Its largest moments, in μB, are 0.83 on O, 0.83 on O, 0.77 on O and 0.77 on O."}}, {"method": "HSE06", "charge": -1, "stable_for_fermi_levels_eV": null, "net_spin_μB": 3, "structure": "A 6-fold site of Mg is empty. A 6-fold site of Mg is empty. The two empty sites are 2.97 Å apart. Its largest moments, in μB, are 0.83 on O, 0.83 on O and 0.77 on O.", "energy_eV": {"HSE06": 3867.745}, "of_which_Kumagai_Oba_correction_eV": 0.423}, {"method": "HSE06", "charge": -2, "stable_for_fermi_levels_eV": [1.07, 2.03], "net_spin_μB": 2, "structure": "A 6-fold site of Mg is empty. A 6-fold site of Mg is empty. The two empty sites are 2.97 Å apart. Its largest moments, in μB, are 0.82 on O and 0.82 on O.", "energy_eV": {"HSE06": 3868.671}, "of_which_Kumagai_Oba_correction_eV": 1.161, "nearest_atoms": ["O -1.03 -1.04 2.22", "O -1.04 -1.04 -2.22", "O 1.03 1.04 -2.22", "O 1.04 1.04 2.22", "O 3.31 1.06 0.00", "O -3.31 -1.06 0.00", "O 1.06 3.31 0.00", "O -1.06 -3.31 0.00", "O 1.22 -1.22 0.00", "O -1.22 1.22 0.00", "Mg 3.08 1.05 -2.04", "Mg -3.08 -1.05 2.03", "Mg -3.09 -1.05 -2.04", "Mg 1.05 3.09 2.04", "Mg 3.09 1.05 2.04", "Mg -1.05 -3.09 -2.04", "Mg 1.05 3.09 -2.04", "Mg -1.05 -3.09 2.04", "Mg -3.10 -3.10 0.00", "Mg 3.10 3.10 0.00", "Mg 1.00 -1.00 -2.08", "Mg -1.00 1.00 2.08", "Mg 1.01 -1.01 2.09", "Mg -1.01 1.01 -2.09"]}, {"method": "HSE06", "charge": -3, "stable_for_fermi_levels_eV": [2.03, 2.45], "net_spin_μB": 1, "structure": "A 6-fold site of Mg is empty. A 6-fold site of Mg is empty. The two empty sites are 2.97 Å apart. Its largest moments, in μB, are 0.82 on O.", "energy_eV": {"HSE06": 3870.703}, "of_which_Kumagai_Oba_correction_eV": 2.276, "nearest_atoms": ["O 1.06 -2.23 -1.03", "O 1.06 2.23 -1.03", "O -1.03 2.23 1.06", "O -1.03 -2.23 1.06", "O -1.19 0.00 -1.19", "O -3.31 0.00 1.06", "O 1.06 0.00 -3.31", "O -1.06 0.00 3.31", "O 3.31 0.00 -1.05", "O 1.21 0.00 1.21", "Mg -0.96 -1.92 -0.97", "Mg -0.97 1.92 -0.97", "Mg 1.04 2.03 -3.08", "Mg 1.04 -2.03 -3.08", "Mg -3.08 2.03 1.03", "Mg -3.08 -2.03 1.03", "Mg -3.09 0.00 3.08", "Mg 3.09 0.00 -3.09", "Mg 3.09 2.05 -1.05", "Mg 3.09 -2.04 -1.05", "Mg -1.05 2.05 3.09", "Mg -1.05 -2.05 3.09", "Mg -0.99 0.00 -3.13", "Mg -3.13 0.00 -0.99", "Mg 1.00 2.09 1.00", "Mg 1.00 -2.09 1.01"]}, {"method": "HSE06", "charge": -4, "stable_for_fermi_levels_eV": [2.45, 6.54], "net_spin_μB": 0, "structure": "A 6-fold site of Mg is empty. A 6-fold site of Mg is empty. The two empty sites are 2.97 Å apart.", "energy_eV": {"HSE06": 3873.148}, "of_which_Kumagai_Oba_correction_eV": 3.756, "nearest_atoms": ["O 1.06 2.23 -1.05", "O -1.05 -2.23 1.05", "O -1.05 2.23 1.05", "O 1.05 -2.23 -1.05", "O -1.06 0.00 3.31", "O 1.06 0.00 -3.31", "O -3.31 0.00 1.06", "O 3.31 0.00 -1.06", "O -1.22 0.00 -1.22", "O 1.22 0.00 1.22", "Mg -0.97 1.91 -0.97", "Mg 0.97 -1.91 0.97", "Mg 0.97 1.91 0.97", "Mg -0.97 -1.91 -0.97", "Mg -1.04 2.03 3.08", "Mg -3.08 -2.03 1.03", "Mg 1.04 2.03 -3.08", "Mg 3.08 2.03 -1.03", "Mg -3.08 2.03 1.03", "Mg 1.04 -2.03 -3.08", "Mg 3.08 -2.03 -1.03", "Mg 3.09 0.00 -3.08", "Mg -1.04 -2.04 3.08", "Mg -3.09 0.00 3.08", "Mg -0.99 0.00 -3.14", "Mg 0.99 0.00 3.14"], "next_state_found": {"method": "HSE06", "higher_by_eV": {"HSE06": 0.12}, "net_spin_μB": 0, "structure": "One Mg lies between the sites, with 4 O at 1.82 to 2.01 Å and 1 Mg at 2.37 Å. A 6-fold site of Mg is empty, 1.73 Å from the Mg. A 6-fold site of Mg is empty, 1.74 Å from the Mg. A 6-fold site of Mg is empty, 1.74 Å from the Mg."}}], "search": {"charges_tried": [-6, -5, -4, -3, -2, -1, 0, 1, 2], "r2SCAN_relaxations_in_the_small_cell": 380, "r2SCAN_relaxations_in_the_main_cell": 40, "HSE06_relaxations": 42}, "host_crystal": {"lattice": "relaxed in r²SCAN", "primitive_cell_Å": ["2.1022 -2.1022 0.0000", "-2.1022 0.0000 -2.1022", "2.1022 2.1022 0.0000"], "atoms_Å": ["Mg 0.0000 0.0000 0.0000", "O 2.1022 0.0000 0.0000"], "static_permittivity_in_r2SCAN_xx_yy_zz": [9.8, 9.8, 9.8], "supercells": {"small": {"atoms": 78, "nearest_image_Å": 9.9}, "main": {"atoms": 160, "nearest_image_Å": 12.6, "matrix": [[1, 4, 5], [-1, -2, 3], [3, -2, -1]], "k_point": [0.23, -0.23, -0.25]}, "large": {"atoms": 350, "nearest_image_Å": 16}}}, "notes_on_the_results": {"notes_with_values_in_HSE06_unless_they_name_another_method": ["v_Mg–v_Mg(+1) has more of the host's atoms off their sites than at -4, so its further carriers may be held by the rearranged host as much as by the defect.", "v_Mg–v_Mg(+1) wasn't searched in full, and its shape wasn't carried to further charges.", "v_Mg–v_Mg(0) is metastable: in r²SCAN the same atoms are 0.12 eV lower as another defect, which isn't counted and wasn't itself searched. There: One O lies 0.80 Å from a 6-fold site of Mg, with 2 O at 1.43 to 1.53 Å and 1 Mg at 2.48 Å. A 6-fold site of Mg is empty, 2.35 Å from the O. A 6-fold site of O is empty, 1.79 Å from the O. The two empty sites are 2.10 Å apart.", "v_Mg–v_Mg(0) has more of the host's atoms off their sites than at -4, so its further carriers may be held by the rearranged host as much as by the defect.", "v_Mg–v_Mg(-4) has a charge correction of 3.8 eV, so its energy is less sure.", "v_Mg(+2) has another spin within 0.1 eV, so its spin is undecided."]}, "run_times": ["search of many r²SCAN relaxations, four at a time, in the small cell, 12 runs (76 to 77 atoms): 246 to 1,455 s each on 16 vCPUs (AMD EPYC).", "r²SCAN relaxation, in the main cell, 42 runs: 43 to 1,123 s each on 8 vCPUs (AMD EPYC, Intel Xeon).", "HSE06 band edges, in the primitive cell (2 atoms): 10 s on 32 vCPUs (AMD EPYC).", "r²SCAN band edges, in the primitive cell, 2 runs (2 atoms): 6 to 21 s each on 32 vCPUs (AMD EPYC).", "HSE06 relaxation, in the main cell, 43 runs: 5 to 24 s each on one H100.", "r²SCAN relaxation, in the large cell, 6 runs: 5 to 10 s each on one H100.", "PBE0 relaxation, in the main cell, 6 runs: 5 to 11 s each on one H100.", "PBE0 band edges, in the primitive cell (2 atoms): 7 s on 32 vCPUs (AMD EPYC)."]}